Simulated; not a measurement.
{"formula": "SrLaAu4", "space_group": "Immm", "property": "optical response and colour of a metal", "method": {"name": "r²SCAN", "program": "dft", "known_error": "In our tests on 21 metals, its reflectance near 633 nm missed the measured one by 4 percentage points in the median, but by 19 to 28 in copper, TiN and AuAl₂, and in an earlier test by 38 in VN."}, "notes": ["The spectrum is that of independent particles, without local fields or spin–orbit coupling. The free electrons' damping isn't calculated, but taken as 0.1 eV. The transitions between bands are smeared by 0.1 eV, and their lifetimes, which would smooth peaks and dips, are left out.", "A reflectance is a flat surface's at normal incidence, and the colour is that of its mirror reflection in daylight. They and ε are means over polarisations. The film is free-standing and has that mean ε, and the sunlight is AM1.5G. The sphere is far smaller than the wavelength, and a value for a range is a mean over photon energy. The dip is the lowest clear local minimum from 390 to 750 nm, and its place is only rough.", "r²SCAN puts the filled d bands of Au too high, so any transitions from them begin too low, in a true metal by some tenths of an eV. r²SCAN misplaces the f levels of La, so the transitions from or to them are unreliable.", "The lowest plasmon is taken as the first energy at which ε₁ rises through zero with an ε₂ under 2, or under 5 if that zero is sharp. The strongest peak of energy loss can lie far higher. Over 8 eV ε₁ often grazes zero, so the plasmon can be many eV wide, and another zero could have counted. Its energy hasn't been tested against measurement."], "structure": {"cell": {"a": 4.693, "b": 7.656, "c": 8.314}, "sites": [["Sr", "2a", 0, 0, 0], ["La", "2d", 0.5, 0, 0.5], ["Au", "8l", 0, 0.2329, 0.3343]], "relaxed_in": "r²SCAN", "starting_structure": "a calculated one from the Alexandria database"}, "values": {"unscreened_plasma_energy_of_free_electrons_eV": 4.38, "least_unscreened_plasma_energy_over_polarisations_eV": 3.71, "polarisation_of_plasmon_and_onset": "along a", "lowest_plasmon_eV": 8.54, "interband_onset_eV": null, "reflectance_percent": {"450 nm": 36, "550 nm": 53, "633 nm": 55, "650 nm": 55}, "permittivity_at_633_nm": {"ε1": -5.2, "ε2": 11}, "dip_in_reflectance": {"wavelength_nm": 400, "reflectance_percent": 27}, "interband_ε2": {"0.5 eV": 63, "0.75 eV": 29, "1 eV": 21, "1.25 eV": 16, "1.5 eV": 14, "2 eV": 11, "3 eV": 5.2, "5 eV": 5.1}, "plasmonic_quality_−ε1/ε2_at_633_nm": 0.46, "colour_CIELAB": {"L*": 78, "a*": -4, "b*": 16, "C*": 17}, "sunlight_absorbed_by_an_opaque_piece_percent": 42, "daylight_through_a_10_nm_film_percent": 43, "width_of_hyperbolic_range_eV": 0.0, "absorption_of_a_small_sphere_in_water_um2_per_um3": {"400 to 700 nm": 29, "700 to 1350 nm": 8.5}, "mean_interband_ε2_from_800_to_2500_nm": 25}, "ground_state": {"method": "r²SCAN", "program": "dft", "energy_above_hull_meV_per_atom": 7, "magnetic_order": "none"}, "notes_on_the_results": {"notes": ["The free electrons' plasma energy is 4.38 eV (4.8 along a, 3.7 along b and 4.5 along c). The plasmon is given for light polarised along a, where the crystal conducts best. That polarisation's ε₁ first rises through zero at 2.89 eV, but with an ε₂ of 4.9 that is too damped to count as a plasmon. With such a loss a zero counts only if its width is under a fifth of its energy, and this one's width is 0.90 eV. The lowest zero that is sharp, or has little loss, is the plasmon at 8.54 eV.", "Up to 8 eV, the mean ε₂ of the transitions between bands has local peaks of 8.9 at 3.9 eV and 6.4 at 5.8 eV. For light polarised along a, the ε₂ of the transitions between bands is already over 1 at 0.3 eV, the lowest energy that is looked at, so no onset is given. A clear window, in which it stays under 1 just above the plasmon, is looked for only where the plasmon lies under 5 eV.", "At 633 nm, by axis, ε is −9.5 + 13i along a, 2.6 + 8.9i along b and −8.8 + 12i along c. Depending on the polarisation, it reflects 65% along a, 36% along b and 64% along c, a contrast of 29 points.", "Between 0.5 and 5 eV, a small sphere of it in water absorbs with its most prominent peak at 2.69 eV, where its cross-section for each volume is 46 μm² per μm³ and ε is −2.8 + 4.9i for the polarisation that absorbs most. By 5 eV that cross-section has risen further, to 81. The sphere's plasmon needs ε₁ near −3.5 and a small ε₂.", "From 1.52 eV to 2.90 eV, ε₁ is negative for one polarisation and positive for another, and that is the widest of several such stretches. But to count as hyperbolic it has to be larger in size than ε₂ in both, and no such range is 0.05 eV wide. Within that stretch it comes nearest at 2.78 eV, where ε is −1.2 + 5.0i along a, 2.1 + 6.2i along b and −1.6 + 4.5i along c."]}, "run_times": {"this_property": ["r²SCAN single point with independent-particle optics (6 atoms, 500 k-points, 250-point k-mesh for the optics, 109 bands, k·p interpolation between the k-points): 84 s on 4 vCPUs (AMD EPYC)."]}}